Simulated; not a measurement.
{"formula": "Pt2Ge3", "space_group": "P2_1/m", "property": "Bader charges", "method": {"name": "r²SCAN, with Bader's analysis of the density", "program": "our DFT code", "known_error": "In our tests on over 100 crystals, our DFT code's and VASP's mean charges of an element differed by 0.01 e in the median, and by about 0.3 e at most, in perchlorates, where our DFT code's match a calculation with all the electrons."}, "notes": ["Sites are numbered by element in the order of the structure's list, and are given only where an element's atoms differ by 0.05 e or more.", "A Bader charge is not an oxidation state: in a salt it's usually smaller, and in an alloy it also counts how the atoms share the space.", "Our own script averages the atoms' charges, and gives any maximum of the density on a bond between two like atoms of a non-metal or metalloid to those atoms.", "Electrons between the atoms, as in an electride, count as an atom's unless the density has a maximum there.", "The values leave out spin–orbit coupling."], "caution": "The crystal's structure or ground state is in some doubt; see the notes after the results.", "structure": {"cell": {"a": 6.16, "b": 3.631, "c": 8.149, "beta": 92.22}, "sites": [["Pt", "2e", 0.1903, 0.25, 0.1696], ["Pt", "2e", 0.3034, 0.25, 0.5206], ["Ge", "2e", 0.5775, 0.25, 0.2811], ["Ge", "2e", 0.8092, 0.25, 0.0361], ["Ge", "2e", 0.9343, 0.25, 0.6356]], "relaxed_in": "r²SCAN", "starting_structure": "a calculated one from the Alexandria database"}, "values": {"mean_charges_e": {"Pt": -0.81, "Ge": 0.54}, "charges_of_unlike_sites_e": {"Pt1": -0.86, "Pt2": -0.75, "Ge1": 0.48, "Ge2": 0.51, "Ge3": 0.62}, "mean_basin_volumes_Å3": {"Pt": 21.1, "Ge": 16.3}}, "ground_state": {"method": "r²SCAN", "program": "our DFT code", "energy_above_hull_meV_per_atom": 50, "magnetic_order": "none"}, "notes_on_the_results": {"notes": ["The remaining notes are on the crystal's structure and ground state.", "The crystal lies 50 meV per atom above another structure of this formula, one from the Materials Project in space group Pnma."]}, "run_times": {"this_property": ["Our DFT code, r²SCAN single point with Bader charges (10 atoms, 480 k-points): 16 s on 16 vCPUs (AMD EPYC)."]}}